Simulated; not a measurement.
{"title": "On CuCl₂(001), one Cu atom takes 2 CNCH₃", "sort": "ligand addition", "process": "A model of a step in thermal atomic layer etching. Materials and reagents are varied systematically, so this pair needn't be a known or workable etch.", "surface": "CuCl₂(001). The reacting atom is one of the top Cu atoms, chosen for its low coordination. It starts with 4 Cl as neighbours, of which no Cl is terminal.", "notation": "Each energy is that of its equation's right side less the left, so it's negative where energy is released. What isn't in square brackets is a gas.", "series": [{"series": "On chlorides, heavier halides and chlorinated surfaces, a metal atom takes 2 CNCH₃", "what_changes": "the surface", "here": "CuCl₂(001)"}, {"series": "On CuCl₂(001), one Cu atom takes 2 of a neutral base", "what_changes": "the ligand", "here": "CNCH₃"}, {"series": "On CuCl₂(001), one Cu atom takes one CNCH₃ after another", "what_changes": "their number", "here": 2}], "method": {"slab": "The slab was cut from the crystal, at r²SCAN+rVV10's lattice, as a stoichiometric and nonpolar one whose ending the learned potential PET-MAD chose. Both its sides were relaxed in r²SCAN+rVV10 before its lowest atoms were held. Its ions start in high spin, all parallel. The searches for lower electronic states keep that order, and no Hubbard U is used. For this record DFT relaxed all but the 30 held atoms of the slab's 90 (Cu₃₀Cl₆₀), in a periodic cell of 13.04 by 13.04 Å at 101° (1.67 nm²) that is 27.5 Å high.", "dft": "Plane-wave PAW DFT in our DFT code, with a cutoff of 570 eV (around which the plane waves fade out), the Γ point alone, Gaussian smearing of 0.02 eV and a dipole correction. Each gas is one molecule in a box, at the same cutoff. Structures were converged on r²SCAN+rVV10's own forces, to 0.03 eV/Å unless a doubt says otherwise, by our optimiser, in which a learned potential only chooses the next point. Each energy is then a single point with a search for lower electronic states, magnetic ones included. The values in HSE06-D3(BJ), rev-vdW-DF2 and RPBE are such single points on r²SCAN+rVV10's structures, and not those methods' own minima or saddles. RPBE has no dispersion term, so can put a state that dispersion binds, as it does a large adsorbed molecule, far too high.", "search": "Each changed surface was searched with the potential PET-MAD-S 1.6, learned from r²SCAN without spin, with D3(BJ) added, in 144 to 480 relaxations from random starts, short hot dynamics, ligands placed anew and hops of anions. The lowest forms were then annealed and ranked again by a second learned potential, for further starts. Only forms in which every ligand is whole and bonded to the reacting atom, and no other metal atom has moved by over 1.6 Å, were counted. Those counts include a deeper search, from new starts and with more moves of anions, for the surface with 2 CNCH₃ on its Cu atom and the surface without its Cu atom and 2 Cl. The vacancy was also searched without the limit on moves, which gained 0.1 eV at most. Molecules' shapes and spins were searched with the learned potential OrbMol-v2. DFT relaxed the lowest one or few of each, and its own lowest is given. A lower form may exist.", "crystal": "The bulk crystal is CuCl₂ in the space group C2/m, relaxed in r²SCAN+rVV10, with a 7×7×4 mesh of k-points. It starts as a ferromagnet, and its largest moment in μB ends at 0.7 in HSE06-D3(BJ), 0.5 in RPBE, 0.5 in rev-vdW-DF2 and 0.6 in r²SCAN+rVV10."}, "known_errors": ["This sort of step hasn't been checked against measurements on surfaces.", "A search with twice the effort and another seed led DFT to a form of one of the changed surfaces over 0.1 eV lower in 11 of 46 repeated cases (by up to 1.33 eV). Those repeats were made without any deeper search. On halides, slabs with 1.5 to 2.1 times the atoms changed 12 cases' energies by 0.076 eV on average (2.1% of their mean size), and by at most 0.22. VASP, on the same structures and where it found the same total moments, changed 26 cases' energies by 0.035 eV on average (1.3% of their mean size), and by at most 0.18. A finer k-mesh changed 24 cases' energies by 0.007 eV on average (0.2% of their mean size), and by at most 0.08.", "With two or more ligands on the atom, one search alone can miss a far lower form. ", "Molecules and crystals passed our check of the changes between like cases, against measured or tabulated enthalpies, which include the vibrations that these energies lack. r²SCAN+rVV10's mean errors, with their shares of the enthalpies' mean size, were 0.17 eV (5%) for 19 sublimations of halides, 0.10 eV (9%) for 13 gaseous dimers and adducts, 0.31 eV (33%) for 9 gas reactions that each exchange two to four F for Cl (half of it from InF₃ alone) and 0.33 eV (35%) for 4 reactions that form gaseous acetylacetonates. In the first two groups its values mostly lie above the enthalpies. On r²SCAN+rVV10's structures the four shares were 4, 8, 50 and 52% in HSE06-D3(BJ); 11, 10, 39 and 46% in rev-vdW-DF2; 43, 42, 41 and 53% in RPBE; 4, 5, 35 and 24% in ωB97M-V.", "Energies are electronic ones, extrapolated to no smearing, with no zero-point, thermal or entropy terms and no spin–orbit coupling. They hold for this slab and coverage, and the slab's size wasn't varied for this case.", "These are differences between minima. No barrier was calculated, nor any decomposition of the ligands, and each gas is the one written molecule, though some would condense or form larger ones."], "doubts": ["Some of these results are doubtful; see the notes after them."], "values": [{"quantity": "energy to take up the last ligand", "definition": "[the surface with 1 CNCH₃ on its Cu atom] + CNCH₃ → [the surface with 2 CNCH₃ on its Cu atom]", "eV": {"r²SCAN+rVV10": -0.74, "HSE06-D3(BJ)": -1.0, "rev-vdW-DF2": -0.28, "RPBE": 0.37}, "agreement": "The 3 methods with dispersion agree on the sign, and span 0.72 eV, or 97% of r²SCAN+rVV10's value. RPBE, without dispersion, has the opposite sign to r²SCAN+rVV10."}, {"quantity": "energy for the atom to leave with its ligands", "definition": "[the surface with 2 CNCH₃ on its Cu atom] → [the surface without its Cu atom and 2 Cl] + CuCl₂(CNCH₃)₂", "eV": {"r²SCAN+rVV10": 2.39, "HSE06-D3(BJ)": 2.49, "rev-vdW-DF2": 2.36, "RPBE": -0.04}, "agreement": "The 3 methods with dispersion agree on the sign, and span 0.13 eV, or 5% of r²SCAN+rVV10's value. RPBE, without dispersion, has the opposite sign to r²SCAN+rVV10."}, {"quantity": "energy for the atom to leave as its plain halide", "definition": "[the starting surface] → [the surface without its Cu atom and 2 Cl] + CuCl₂", "eV": {"r²SCAN+rVV10": 3.57, "HSE06-D3(BJ)": 3.71, "rev-vdW-DF2": 2.79, "RPBE": 1.26}, "agreement": "The 3 methods with dispersion agree on the sign, and span 0.92 eV, or 26% of r²SCAN+rVV10's value. RPBE, without dispersion, has the same sign as r²SCAN+rVV10."}, {"quantity": "energy of the whole removal from this site", "definition": "[the starting surface] + 2 CNCH₃ → [the surface without its Cu atom and 2 Cl] + CuCl₂(CNCH₃)₂", "eV": {"r²SCAN+rVV10": 1.35, "HSE06-D3(BJ)": 1.67, "rev-vdW-DF2": 0.86, "RPBE": -0.21}, "agreement": "The 3 methods with dispersion agree on the sign, and span 0.81 eV, or 60% of r²SCAN+rVV10's value. RPBE, without dispersion, has the opposite sign to r²SCAN+rVV10."}, {"quantity": "energy of the whole removal from the bulk crystal", "definition": "[one Cu atom's share of the bulk crystal] + 2 CNCH₃ → CuCl₂(CNCH₃)₂", "eV": {"r²SCAN+rVV10": -0.21, "HSE06-D3(BJ)": 0.07, "rev-vdW-DF2": -0.37, "RPBE": -0.94}, "agreement": "The 3 methods with dispersion disagree on the sign, and span 0.44 eV, at least twice the size of r²SCAN+rVV10's value. RPBE, without dispersion, has the same sign as r²SCAN+rVV10."}], "notes": ["In 4 of the slabs the program warned of a lower magnetic state than the order that is kept.", "For the surface with 1 CNCH₃ on its Cu atom, a form whose total moment is 30 μB larger lies only 0.19 eV higher in r²SCAN+rVV10. The other methods didn't calculate it.", "With 1 CNCH₃, the Cu atom has moved 2.1 Å from its site, and is already partly removed.", "In the search for the surface with 2 CNCH₃ on its Cu atom, the learned potential met a form 0.28 eV below its own lowest, in which a ligand broke up or bonded to another atom than a metal's, and which DFT didn't calculate. That form was passed over, so the state may be metastable.", "For the surface with 2 CNCH₃ on its Cu atom, a form whose total moment is 2 μB smaller lies only 0.29 eV higher in r²SCAN+rVV10. The other methods didn't calculate it.", "With 2 CNCH₃, the Cu atom has moved 2.5 Å from its site, and is already partly removed.", "In RPBE and rev-vdW-DF2 a slab has next to no gap where r²SCAN+rVV10 gives it one, so those values are less sure.", "HSE06-D3(BJ)'s values are less sure, since the program warned of the surface with 2 CNCH₃ on its Cu atom and the surface without its Cu atom and 2 Cl (changed order, lower energy magnetic state).", "rev-vdW-DF2's values are less sure, since the program warned of the starting surface, the surface with 2 CNCH₃ on its Cu atom, the surface without its Cu atom and 2 Cl and CuCl₂ (lower energy magnetic state, changed order, unconfirmed state, fractionally occupied shell).", "RPBE's values are less sure, since the program warned of the starting surface, the surface with 2 CNCH₃ on its Cu atom, the surface without its Cu atom and 2 Cl and CuCl₂ (lower energy magnetic state, changed orbitals)."], "states": {"about": "All of these are r²SCAN+rVV10's, unless a key names another method. An atom's number is its place in the cell, and a bonded neighbour is any atom within about 1.3 times the sum of the covalent radii. Atoms' moments are Hirshfeld's. A slab's gap and edges are those of the whole thin slab at its k-points, surface states and underside included, so they aren't the material's own. Where a molecule has no bound empty level, its LUMO is a state of its box. The dipole is the whole cell's, and is positive where its positive end is on top. Numbers differ from state to state. Positions are those of the reacting atom, its ligands and their bonded neighbours, or of the atoms around a vacancy, with the vacuum along +z.", "each": [{"state": "the starting surface", "formula": "Cu₃₀Cl₆₀", "bonded_neighbours_Å": {"Cu22": "Cl46 2.28, Cl54 2.28, Cl73 2.28, Cl81 2.28"}, "bonds_that_tie_it_to_the_surface_Å": {"Cu22": [2.28, 2.28, 2.28, 2.28]}, "bader_charges_e": {"Cu22": 1.01}, "moments_muB": {"cell": 30.0, "Cu22": 0.58, "sizes on the other Cu": "0.58 to 0.58"}, "gap_eV": {"r²SCAN+rVV10": 0.87, "HSE06-D3(BJ)": 2.53}, "band_edges_from_the_vacuum_eV": {"r²SCAN+rVV10": {"highest_filled": -7.12, "lowest_empty": -6.25}, "HSE06-D3(BJ)": {"highest_filled": -7.99, "lowest_empty": -5.46}}, "dipole_e_Å": 0.0, "positions_Å": "Cu22 5.84 7.99 13.11; Cl46 7.50 8.77 11.75; Cl54 5.40 6.21 11.75; Cl73 6.27 9.77 14.47; Cl81 4.18 7.21 14.47"}, {"state": "the surface with 1 CNCH₃ on its Cu atom", "formula": "Cu₃₀C₂H₃NCl₆₀", "other_starts_relaxed_by_dft_lie_higher_by_eV": [0.02, 0.19, 0.36], "bonded_neighbours_Å": {"Cu22": "C91 1.90, Cl81 2.21, Cl73 2.27, Cl55 2.34"}, "bonds_that_tie_it_to_the_surface_Å": {"Cu22": [2.21, 2.27, 2.34]}, "ligands'_bonds_to_metal_atoms_Å": ["CNCH₃: C91–Cu22 1.90"], "rise_from_its_starting_place_Å": 2.08, "bader_charges_e": {"Cu22": 0.96, "C91": 0.95, "sum over the ligands": 0.17}, "moments_muB": {"cell": 0.0, "Cu22": 0.46, "sizes on the other Cu": "0.50 to 0.57"}, "gap_eV": {"r²SCAN+rVV10": 0.2, "HSE06-D3(BJ)": 1.52}, "dipole_e_Å": 1.22}, {"state": "the surface with 2 CNCH₃ on its Cu atom", "formula": "Cu₃₀C₄H₆N₂Cl₆₀", "other_starts_relaxed_by_dft_lie_higher_by_eV": [0.03, 0.29, 0.32], "bonded_neighbours_Å": {"Cu22": "C91 1.95, C97 1.95, Cl73 2.34, Cl81 2.34, Cl55 2.55"}, "bonds_that_tie_it_to_the_surface_Å": {"Cu22": [2.34, 2.34, 2.55]}, "ligands'_bonds_to_metal_atoms_Å": ["CNCH₃: C91–Cu22 1.95", "CNCH₃: C97–Cu22 1.95"], "rise_from_its_starting_place_Å": 2.48, "bader_charges_e": {"Cu22": 1.0, "C91": 0.95, "C97": 0.95, "sum over the ligands": 0.3}, "moments_muB": {"cell": 30.0, "Cu22": 0.54, "sizes on the other Cu": "0.57 to 0.60"}, "gap_eV": {"r²SCAN+rVV10": 0.54, "HSE06-D3(BJ)": 2.15}, "band_edges_from_the_vacuum_eV": {"r²SCAN+rVV10": {"highest_filled": -5.17, "lowest_empty": -4.63}, "HSE06-D3(BJ)": {"highest_filled": -5.91, "lowest_empty": -3.76}}, "dipole_e_Å": 1.8, "positions_Å": "Cu22 6.04 7.83 15.59; Cl55 7.80 6.39 14.44; Cl73 6.11 9.89 14.47; Cl81 4.04 7.35 14.46; C91 5.46 6.34 16.71; N92 5.03 5.37 17.17; C93 4.44 4.14 17.54; H94 4.09 4.20 18.57; H95 3.61 3.95 16.86; H96 5.18 3.35 17.44; C97 7.40 8.68 16.71; N98 8.26 9.30 17.17; C99 9.34 10.13 17.54; H100 9.34 11.01 16.89; H101 9.24 10.42 18.58; H102 10.27 9.57 17.39"}, {"state": "CNCH₃", "formula": "C₂H₃N", "bader_charges_e": {"C1": 0.94}}, {"state": "the surface without its Cu atom and 2 Cl", "formula": "Cu₂₉Cl₅₈", "other_starts_relaxed_by_dft_lie_higher_by_eV": [0.18, 0.59], "bonded_neighbours_Å": {"Cl53": "Cu24 2.13, Cu10 2.65", "Cl45": "Cu18 2.13, Cu6 2.65", "Cu24": "Cl53 2.13, Cl84 2.23, Cl61 2.26, Cl81 2.55", "Cu18": "Cl45 2.13, Cl69 2.23, Cl39 2.26, Cl70 2.55", "Cu10": "Cl54 2.27, Cl51 2.28, Cl62 2.29, Cl59 2.32, Cl53 2.65", "Cu6": "Cl54 2.27, Cl51 2.28, Cl46 2.29, Cl43 2.32, Cl45 2.65"}, "moments_muB": {"cell": 29.0, "sizes on the other Cu": "0.57 to 0.59"}, "gap_eV": {"r²SCAN+rVV10": 0.5, "HSE06-D3(BJ)": 2.05}, "dipole_e_Å": 0.07, "positions_Å": "Cu6 9.26 7.32 13.03; Cu10 7.19 4.78 13.03; Cu18 7.91 10.75 12.78; Cu24 3.55 5.42 12.78; Cl45 7.45 8.87 11.88; Cl53 5.30 6.25 11.88"}, {"state": "CuCl₂(CNCH₃)₂", "formula": "CuC₄H₆N₂Cl₂", "bonded_neighbours_Å": {"Cu1": "C10 1.91, C4 1.91, Cl2 2.23, Cl3 2.24"}, "bader_charges_e": {"Cu1": 0.96, "Cl2": -0.6, "Cl3": -0.6, "C4": 0.96, "C10": 0.96}, "moments_muB": {"molecule": 1.0, "Cu1": 0.5, "Cl2": 0.18, "Cl3": 0.18}, "homo_lumo_gap_eV": {"r²SCAN+rVV10": 1.28, "HSE06-D3(BJ)": 2.9}, "positions_Å": "Cu1 9.58 10.53 9.16; Cl2 11.22 9.29 10.03; Cl3 8.17 12.27 9.26; C4 10.76 11.45 7.97; N5 11.51 12.09 7.38; C6 12.43 12.89 6.68; H7 13.42 12.77 7.11; H8 12.13 13.94 6.75; H9 12.46 12.60 5.63; C10 8.23 9.29 9.68; N11 7.42 8.59 10.13; C12 6.44 7.76 10.71; H13 6.91 7.11 11.45; H14 5.69 8.38 11.20; H15 5.98 7.16 9.94"}, {"state": "CuCl₂", "formula": "CuCl₂", "bonded_neighbours_Å": {"Cu1": "Cl2 2.03, Cl3 2.03"}, "bader_charges_e": {"Cu1": 0.87, "Cl3": -0.43}, "moments_muB": {"molecule": 1.0, "Cu1": 0.49, "Cl2": 0.26, "Cl3": 0.26}}]}, "notes_on_the_results": {"doubts": ["In the surface with 1 CNCH₃ on its Cu atom the moments of atoms far from the site differ from the starting surface's, and its energy includes that change.", "In the surface with 1 CNCH₃ on its Cu atom the gap has closed, or nearly, so electrons have probably moved in a way that this functional and cell describe poorly.", "The single point of the surface with 1 CNCH₃ on its Cu atom has a force of 0.13 eV/Å, where the run that made its structure had 0.02.", "The program warned of the electronic state or energy of the surface with 1 CNCH₃ on its Cu atom (changed order)."]}, "run_times": ["r²SCAN+rVV10 relaxation in our DFT code, with the learned potential PET-MAD choosing the steps, 17 runs (87 to 102 atoms): 189 to 1,051 s each on 16 vCPUs (AMD EPYC, AMD EPYC 9755, Intel Xeon).", "r²SCAN+rVV10 single point in our DFT code, with a search for lower electronic states, 17 runs (87 to 102 atoms): 120 to 480 s each on 16 vCPUs (AMD EPYC, AMD EPYC 9755, Intel Xeon, Intel Xeon 6975P-C).", "search for low forms with the learned potential PET-MAD and D3(BJ), 7 runs (87 to 102 atoms): 922 to 1,837 s each on 16 vCPUs (AMD EPYC).", "search for low forms with the learned potential PET-MAD and D3(BJ) (90 atoms): 885 s on 32 vCPUs (Intel Xeon).", "rev-vdW-DF2 single point in our DFT code, with a search for lower electronic states, 5 runs (87 to 102 atoms): 92 to 931 s each on 16 vCPUs (AMD EPYC, Intel Xeon, Intel Xeon 6975P-C).", "RPBE single point in our DFT code, with a search for lower electronic states, 5 runs (87 to 102 atoms): 71 to 184 s each on 16 vCPUs (AMD EPYC, Intel Xeon 6975P-C).", "HSE06-D3(BJ) single point in our DFT code, with a search for lower electronic states, 3 runs (87 to 90 atoms): 19 to 24 s each on one H200.", "anneals by molecular dynamics, and relaxations with a learned potential, and not DFT, 4 runs (87 to 102 atoms): 73 to 106 s each on one shared H100.", "HSE06-D3(BJ) single point in our DFT code, with a search for lower electronic states, 2 runs (96 to 102 atoms): 20 to 44 s each on one H100.", "search for a molecule's low forms with the learned potential OrbMol-v2, 3 runs (3 to 15 atoms): 11 to 34 s each on 8 vCPUs (AMD EPYC).", "r²SCAN+rVV10 relaxation of a molecule in our DFT code, with the learned potential OrbMol-v2 choosing the steps, 3 runs (3 to 15 atoms): 23 to 448 s each on 16 vCPUs (AMD EPYC, Intel Xeon).", "r²SCAN+rVV10 single point of a molecule in our DFT code, with a search for lower electronic states, 2 runs (3 to 6 atoms): 38 to 78 s each on 8 vCPUs (AMD EPYC).", "rev-vdW-DF2 single point of a molecule in our DFT code, with a search for lower electronic states, 2 runs (3 to 6 atoms): 28 to 66 s each on 8 vCPUs (AMD EPYC).", "RPBE single point of a molecule in our DFT code, with a search for lower electronic states, 2 runs (3 to 6 atoms): 14 to 74 s each on 8 vCPUs (AMD EPYC).", "HSE06-D3(BJ) single point of a molecule in our DFT code, with a search for lower electronic states (6 atoms): 60 s on 8 vCPUs (AMD EPYC).", "a run of our DFT code that needed more memory (6 atoms): 106 s on 8 vCPUs (AMD EPYC).", "ωB97M-V single point of a molecule in our DFT code, with a search for lower electronic states (6 atoms): 123 s on 16 vCPUs (AMD EPYC).", "r²SCAN+rVV10 single point of a molecule in our DFT code, with a search for lower electronic states (15 atoms): 160 s on 16 vCPUs (Intel Xeon).", "rev-vdW-DF2 single point of a molecule in our DFT code, with a search for lower electronic states (15 atoms): 90 s on 16 vCPUs (AMD EPYC 9755).", "RPBE single point of a molecule in our DFT code, with a search for lower electronic states (15 atoms): 52 s on 16 vCPUs (Intel Xeon).", "HSE06-D3(BJ) single point of a molecule in our DFT code, with a search for lower electronic states (15 atoms): 12 s on one H100.", "ωB97M-V single point of a molecule in our DFT code, with a search for lower electronic states (15 atoms): 33 s on one H100.", "HSE06-D3(BJ) single point of a molecule in our DFT code, with a search for lower electronic states (3 atoms): 17 s on one H200.", "ωB97M-V single point of a molecule in our DFT code, with a search for lower electronic states (3 atoms): 19 s on one H200.", "r²SCAN+rVV10 single point of the bulk crystal in our DFT code, with a search for lower electronic states (3 atoms): 8 s on 16 vCPUs (AMD EPYC).", "rev-vdW-DF2 single point of the bulk crystal in our DFT code, with a search for lower electronic states (3 atoms): 7 s on 16 vCPUs (AMD EPYC).", "RPBE single point of the bulk crystal in our DFT code, with a search for lower electronic states (3 atoms): 7 s on 16 vCPUs (AMD EPYC).", "HSE06-D3(BJ) single point of the bulk crystal in our DFT code, with a search for lower electronic states (3 atoms): 12 s on one H100."]}